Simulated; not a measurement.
{"formula": "K2Th(BO3)2", "space_group": "R-3m", "property": "Bader charges", "method": {"name": "r²SCAN, with Bader's analysis of the density", "program": "our DFT code", "known_error": "In our tests on over 100 crystals, our DFT code's and VASP's mean charges of an element differed by 0.01 e in the median, and by about 0.3 e at most, in perchlorates, where our DFT code's match a calculation with all the electrons."}, "notes": ["A Bader charge is not an oxidation state: in a salt it's usually smaller, and in an alloy it also counts how the atoms share the space.", "Our own script averages the atoms' charges, and gives any maximum of the density on a bond between two like atoms of a non-metal or metalloid to those atoms.", "The values leave out spin–orbit coupling.", "The remaining notes are on the crystal's structure and ground state.", "The gap in r²SCAN is typically 20 to 30% too narrow, by our tests."], "values": {"mean_charges_e": {"K": 0.86, "Th": 2.83, "B": 2.41, "O": -1.56}, "mean_basin_volumes_Å3": {"K": 19.1, "Th": 18.3, "B": 1.7, "O": 17.0}}, "structure": {"cell": {"a": 5.514, "c": 18.418}, "sites": [["K", "6c", 0, 0, 0.2062], ["Th", "3a", 0, 0, 0], ["B", "6c", 0, 0, 0.4116], ["O", "18h", 0.1444, 0.8556, 0.5889]], "relaxed_in": "r²SCAN", "starting_structure": "a calculated one from the Alexandria database"}, "ground_state": {"method": "r²SCAN", "program": "our DFT code", "energy_above_hull_meV_per_atom": 34, "magnetic_order": "none"}, "run_times": {"this_property": ["Our DFT code, r²SCAN single point with Bader charges (11 atoms, 245 k-points): 12 s on 4 vCPUs (Intel Xeon)."]}}